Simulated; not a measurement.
{"formula": "CsCaVS4", "space_group": "P2_1/m", "property": "relaxed structure and formation energy", "method": {"name": "r²SCAN+rVV10", "program": "dft"}, "notes": ["A learned potential took the relaxation's first steps, and DFT finished it. No distortion of lower symmetry was looked for, except any that an order of spins or orbitals brings, so the crystal may be unstable against one.", "The hull is built from a list of measured and predicted phases of these elements, in the same method. Most of those were relaxed by a learned potential and then loosely by DFT, which in a few left the potential's cell as it was.", "In our tests the cohesive energies of 22 transition metals missed by 0.4 eV per atom on average, and a compound carries its elements' errors in proportion.", "A label such as S1 counts that element's sites, in the structure's order.", "The formation energy is relative to bcc Cs, fcc Ca, bcc V and orthorhombic S₈.", "Our list of phases has no other structure of this formula, so none was compared.", "The gap in r²SCAN+rVV10 is typically 20 to 30% too narrow, by our tests."], "values": {"formation_energy_eV_per_atom": -1.571, "energy_above_hull_meV_per_atom": 0, "cohesive_energy_eV_per_atom": 4.46, "band_gap_eV": 1.63, "gap_is_direct": false, "least_direct_gap_eV": 1.75, "density_g_per_cm3": 3.04, "volume_Å3_per_atom": 27.44, "magnetic_order": "none", "dimensions_of_bonding": 3, "is_polar": false, "nearest_neighbours_Å": {"V–S": 2.12, "Ca–S": 2.83, "Cs–S": 3.43}, "neighbours": {"Cs": "9 S (8 at 3.43 to 3.64 and 1 at 4.22 Å) and 1 V at 3.98 Å [2 more S at 4.64 Å]", "Ca": "8 S (6 at 2.83 to 2.95 and 2 at 3.55 Å) and 2 V at 3.36 and 3.46 Å [1 more S at 3.83 Å]", "V": "4 S (1 at 2.12, 1 at 2.14 and 2 at 2.15 Å) [VS₄ tetrahedron, angles 104 to 112°]", "S1": "1 V at 2.12 Å, 3 Ca (1 at 2.83 and 2 at 3.55 Å) and 1 Cs at 3.43 Å", "S2": "1 V at 2.14 Å, 1 Ca at 2.87 Å and 4 Cs (2 at 3.56, 1 at 3.62 and 1 at 4.22 Å)", "S3": "1 V at 2.15 Å, 2 Ca at 2.89 and 2.95 Å and 2 Cs at 3.64 Å"}, "lowest_mixture_of_other_formulas": [{"formula": "Cs3VS4", "space_group": "Pnma", "share_of_atoms": 0.381, "formation_energy_eV_per_atom": -1.453, "structure_is_from": "the Materials Project"}, {"formula": "CaS", "space_group": "Fm-3m", "share_of_atoms": 0.286, "formation_energy_eV_per_atom": -2.485, "structure_is_from": "the Materials Project"}, {"formula": "VS4", "space_group": "C2/c", "share_of_atoms": 0.179, "formation_energy_eV_per_atom": -0.661, "structure_is_from": "the Materials Project"}, {"formula": "V5S8", "space_group": "C2/m", "share_of_atoms": 0.155, "formation_energy_eV_per_atom": -1.218, "structure_is_from": "the Materials Project"}], "energy_above_that_mixture_meV_per_atom": 0}, "structure": {"cell": {"a": 6.415, "b": 6.745, "c": 9.404, "beta": 109.28}, "sites": [["Cs", "2e", 0.2219, 0.25, 0.4329], ["Ca", "2e", 0.2744, 0.25, 0.9591], ["V", "2e", 0.7034, 0.25, 0.8297], ["S", "2e", 0.904, 0.25, 0.0595], ["S", "2e", 0.9018, 0.25, 0.686], ["S", "4f", 0.5139, 0.498, 0.2104]], "relaxed_in": "r²SCAN+rVV10", "before_relaxation": {"source": "a calculated one from the Alexandria database", "space_group": "P2_1/m", "cell": {"a": 6.574, "b": 6.874, "c": 9.487, "beta": 108.04}, "sites": [["Cs", "2e", 0.2294, 0.25, 0.4343], ["Ca", "2e", 0.2745, 0.25, 0.9574], ["V", "2e", 0.714, 0.25, 0.8356], ["S", "2e", 0.9092, 0.25, 0.0615], ["S", "2e", 0.9111, 0.25, 0.691], ["S", "4f", 0.4992, 0.501, 0.203]]}}, "notes_on_the_results": {"notes": ["Through its 8 S, Ca shares edges with 4 Ca and 4 V, and corners with 2 Ca. Through its 4 S, V shares edges with 4 Ca. That count leaves out Cs.", "No moments survive from a start with parallel spins.", "The band gap is indirect, from a point near k = (0.35, 0, −0.66) to Γ. The least direct gap lies at a point near k = (0.15, 0, −0.1). Here k is in the reciprocal axes of the conventional cell."], "on_the_method": {"known_error": "On compounds with a large volume per atom in our tests, it missed measured formation enthalpies by 0.06 eV per atom and volumes by 1.7% on average. Its competing phases and elements may have used any of our builds. Put on one zero, their energies agreed within 0.13 meV per atom in nine of ten, but about one magnetic run in fifty ended in another state."}}, "run_times": {"relaxation_and_ground_state": ["The learned potential PET-OMat, first guess at the structure, which DFT may not use (14 atoms): 10 s on 4 vCPUs (AMD EPYC).", "r²SCAN+rVV10 single point (14 atoms, 24 k-points, spin-polarised): 18 s on 4 vCPUs (AMD EPYC).", "r²SCAN+rVV10 single point (14 atoms, 96 k-points): 8 s on 16 vCPUs (AMD EPYC).", "r²SCAN+rVV10 relaxation (14 atoms, 24 k-points, 6 steps): 11 s on 16 vCPUs (AMD EPYC).", "r²SCAN+rVV10 single point with band energies, 3 runs (14 atoms, 24 k-points): from 9 s (bands at 40 k-points) to 12 s (bands at 61 k-points) on 16 vCPUs (AMD EPYC), summing to 33 s.", "Together these used 16 vCPU-minutes."]}}